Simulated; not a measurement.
{"formula": "SrCa3Hf4O12", "space_group": "Pm", "property": "point defect", "of": {"defect": "Sr vacancy"}, "method": {"name": "r²SCAN supercell at one k-point, searched from several starting structures in PBEsol, corrected for its size, and set against HSE06's band edges", "program": "VASP 6.6.1, with our DFT code for the band edges and the permittivity, and pydefect 0.10.1 for the correction", "known_error": "This sort of defect wasn't checked systematically, but donors' levels deeper than 0.1 eV were 0.4 eV from measured ones on average, and anion vacancies' 0.6 eV, and localised holes were up to 0.8 eV too deep; formation energies were 0.5 eV off for Schottky and Frenkel pairs, nearly all in halides, and a like calculation of neutral oxygen vacancies was 0.8 eV off."}, "notes": ["Charges from +4 to −2 were calculated, in a supercell of 80 atoms whose images lie 11.2 Å apart. There, at one mean-value k-point, away from Γ, VASP relaxed 53 defect structures with PBEsol, and then, with r²SCAN, the best at each charge that the defect held. A relaxation stops, often at its first step in the second functional, once it is predicted to gain under 4 meV more in the first or 8 meV in the second, and that gain is counted. One that runs out of steps may have up to 50 meV left. The size correction (after Kumagai and Oba) uses a static permittivity of 24 to 37 by axis.", "At a charge of 0 or above, the vacancy's holes can bond the anions around it in many ways. So further starting structures brought those anions together, or moved one towards the empty site. The most promising new structures, if any, were also relaxed in r²SCAN, and count where it finds them clearly lower. A still lower one isn't ruled out.", "The remaining notes are on the crystal's structure and ground state.", "The gap in r²SCAN is typically 20 to 30% too narrow, by our tests."], "caution": "Some of these results are doubtful; see the notes after them.", "values": {"host_band_gap_eV": 6.07, "stable_charges": [3, 2, -1, -2], "further_charges_may_be_stable": true, "transition_levels": [{"charges": "+3/+2", "above_valence_band_eV": 0.63, "below_conduction_band_eV": 5.44}, {"charges": "+2/-1", "above_valence_band_eV": null, "below_conduction_band_eV": null}, {"charges": "-1/-2", "above_valence_band_eV": 1.36, "below_conduction_band_eV": 4.71, "kind": "hole localised at the defect"}], "formation_energy_with_fermi_level_at_valence_band_top_eV": {"+4": 1.65, "+3": 1.24, "+2": 1.87, "+1": 2.96, "0": 4.25, "-1": 4.73, "-2": 6.09}, "formation_energy_with_fermi_level_in_mid_gap_eV": 0.02, "growth_for_these_energies": {"favours_the_defect": "most", "chemical_potentials_from_elements_at_0_K_eV": {"Sr": -5.75}, "in_equilibrium_with": ["the phases into which the crystal would decompose, in its place", "O₂ gas at 1000 K and 1 bar", "solid SrHfO₃ from the Materials Project", "solid HfO₂ from the Materials Project"]}, "opposite_growth": {"chemical_potentials_from_elements_at_0_K_eV": {"Sr": -0.53}, "in_equilibrium_with": ["the phases into which the crystal would decompose, in its place", "solid CaHfO₃ from the Materials Project", "solid SrHfO₃ from the Materials Project", "solid CaO from the Materials Project", "solid Hf₆O (structure by analogy)"], "adds_to_formation_energy_eV": 5.23}, "unpaired_electrons": {"+3": 1, "+2": 0, "-1": 1, "-2": 0}, "capture_of_a_carrier": {"charge_before": -1, "captures": "electron", "zero_phonon_line_eV": 4.71, "relaxation_energy_eV": 1.29, "mean_phonon_energy_meV": 50, "huang_rhys_factor": 25.5, "classical_barrier_to_nonradiative_capture_eV": 2.28, "emission_peak_if_radiative_eV": 3.42, "emission_width_at_300_K_eV": 0.69}}, "structure": {"cell": {"a": 5.61, "b": 8.022, "c": 5.752, "beta": 89.91}, "sites": [["Sr", "1a", -0.0015, 0, -0.0039], ["Ca", "1a", 0.4754, 0, 0.5063], ["Ca", "1b", 0.4986, 0.5, 0.415], ["Ca", "1b", 0.9782, 0.5, 0.9064], ["Hf", "2c", 0.4884, 0.2531, 0.9591], ["Hf", "2c", 0.9896, 0.2522, 0.4565], ["O", "1a", 0.5664, 0, 0.9201], ["O", "1a", 0.8894, 0, 0.4405], ["O", "1b", 0.0891, 0.5, 0.4894], ["O", "1b", 0.3858, 0.5, 1.0015], ["O", "2c", 0.1965, 0.2093, 0.7491], ["O", "2c", 0.2914, 0.1982, 0.2582], ["O", "2c", 0.6947, 0.3063, 0.6648], ["O", "2c", 0.7904, 0.3024, 0.1591]], "relaxed_in": "r²SCAN", "starting_structure": "a calculated one from the Materials Project"}, "ground_state": {"method": "r²SCAN", "program": "our DFT code", "energy_above_hull_meV_per_atom": 8, "magnetic_order": "none"}, "notes_on_the_results": {"notes": ["Aligned by the mean electrostatic potential, HSE06's valence-band top lies 0.73 eV below r²SCAN's, and its conduction-band bottom 0.32 eV above r²SCAN's, whose gap is 5.02 eV with the supercell's settings. These values leave out spin–orbit coupling, which narrows the ground state's gap by 0.08 eV. Unless it is said below, a deep level stays put while those edges move, so its depth changes by that edge's shift.", "The level (+2/−1) isn't settled, since if the localised hole comes out too deep, it comes out too near the valence band. The crossing (+2/−2) doesn't depend on that, and lies 1.05 eV above the valence-band top. At the level (−1/−2) the hole is localised on a single O (one with 2 Ca and 2 Hf neighbours). Its energy is taken from the orbital that it empties, in the distorted cell with that orbital filled, since r²SCAN would spread it out, and moves with the valence-band top from r²SCAN to HSE06.", "At a charge of −2, its 8 nearest O (at first 2.46 to 2.85 Å away) move about 0.15 Å outwards. At a charge of +2, one O atom nearby moves 3.0 Å, into the empty site, and then has 2 O at 1.48 Å. At a charge of +3, with one unpaired electron and 78% of the atoms' spin on three O, one O atom nearby moves 3.0 Å, into the empty site, and then has 2 O at 1.37 Å. At a charge of −1 the defect has the localised hole. 75% of its orbital is on one O. The O's 2 bonds to Hf, of 2.02 Å, lengthen by 0.16 Å, and its 2 bonds to Ca, of 2.62 to 2.81 Å, change by between −0.01 and +0.06 Å.", "At a charge of +4 it or the atoms near it can rearrange, but the best such structure that was found misses being stable by 0.40 eV where it comes nearest: one O atom nearby moves 3.0 Å, into the empty site, and then has 2 O at 1.47 Å, and 5 atoms have between them formed 3 O–O bonds of 1.47 to 1.53 Å.", "These energies put the crystal 8 meV per atom above its competing phases of other formulas, which is within the functional's error, so it is taken as level with them, which narrows the chemical potentials' range or fixes them.", "At a charge of −1 the defect can capture an electron from the conduction-band bottom, which frees 4.71 eV. The atoms then move, by 3.3 amu^½ Å in mass-weighted distance, and give 1.29 eV to phonons, so the emission peaks at 3.42 eV. Of that relaxation, 0.38 eV is the correction for the cell's size, mostly for the ions' polarisation beyond it. The motion and its forces are only those within the cell. By the forces that set off that motion, the phonons' mean energy is 50 meV, and so the Huang–Rhys factor is 26. That makes the band 0.60 eV wide at half its height in the cold, and 0.69 eV at 300 K. The two states' parabolas cross 2.3 eV up, which is the classical barrier to capture without light. Any error in HSE06's gap passes into these energies. Stiff modes rule the phonons' mean energy, so the Huang–Rhys factor is a lower bound. In our tests in GaN, this method's emission peaks were 0.15 to 0.9 eV too low.", "With the Fermi level at the valence-band top, Ca on Sr's site and a distant vacancy of Ca together cost 1.0 eV less, so there this vacancy may turn into such a pair. By this method a hole also traps itself in the perfect crystal, by 0.72 eV, so no more than the rest of its depth binds it to the defect.", "These numbers aren't settled, and are only for information. Counted from the valence-band top, the runs put the level (+2/−1) at 0.95 eV.", "O₂ is taken as no richer than at 1000 K and 1 bar, and all else is at 0 K. With the Fermi level less than 3.03 eV below the conduction-band bottom its energy is below zero, so it would form until it had pushed the Fermi level back.", "The level (+3/+2) lies inside r²SCAN's own valence band, and would leave the gap if it moved with that edge to HSE06's. By this method, the last hole at a charge of +3 is bound hardly more deeply, if at all, than one that traps itself in the perfect crystal, which gains 0.72 eV with its self-interaction avoided. So it may belong or pass to the host, and that charge may not be stable. Only the nearest neighbours are listed, so longer bonds may be left out. HSE06 often makes so wide a gap too narrow, by a few tenths of an eV or, in the widest, by over 2 eV, so levels may lie further from one edge or both than is given, and one just inside the true gap may be missed. The edges' error also passes into the formation energies of charged states, and of those with a shallow or localised carrier."]}, "run_times": {"this_property": ["Our DFT code, r²SCAN single point (20 atoms, 36 k-points): 23 s on 4 vCPUs (Intel Xeon).", "Our DFT code, HSE06 single point with band energies (20 atoms, 24 k-points, bands at 1 k-point): 90 s on 16 vCPUs (Intel Xeon).", "Our DFT code, r²SCAN single point with band energies (20 atoms, 84 k-points, bands at 4 k-points): 39 s on 4 vCPUs (Intel Xeon).", "Our DFT code, r²SCAN DFPT Γ-point phonons, permittivity and Born charges with their ground state (20 atoms, 36 k-points, further k-points of its own for the field's response): 93 s on 16 vCPUs (AMD EPYC).", "pydefect, finite-size charge corrections, 55 runs: 2 to 3 s each on 4 vCPUs, summing to 1.9 min.", "Its runs, timed or not, include those on the perfect crystal, and any on an element, but not those behind its hull of competing phases."]}}